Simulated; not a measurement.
{"material": "amorphous Hf₇₇Ta₁₇Al₆ oxide", "nominal_atomic_percent": {"Al": 1.96, "Hf": 25.2, "O": 67.27, "Ta": 5.56}, "how_its_cells_were_made": "The learned potential PET-MAD-S 1.6 cooled 6 melts of about 102 atoms (starting temperature 4200 to 4500 K) at 93 to 99 K/ps, with its pressure corrected to DFT's, to 45% of their starting temperature, and then to 300 K in a few ps. VASP, in r²SCAN+rVV10 without spin, then relaxed each glass's atoms and volume at 0 K. Springs kept the hot anions from pairing. So fast a quench leaves more disorder than a real glass has, and the composition may really crystallise or unmix.", "cell": "Number 6 of 6. One cell's values scatter about the glass's.", "atoms_in_the_cell": {"Al": 2, "Hf": 25, "O": 68, "Ta": 6}, "structure": {"method": "A learned potential's quench, last relaxed in r²SCAN+rVV10 by our DFT code.", "cubic_cell_side_angstrom": 10.834, "positions_angstrom": {"Al": [[1.46, 4.53, 5.56], [1.23, 2.04, 0.51]], "Hf": [[2.22, 7.54, 1.98], [6.83, 7.74, 1.92], [2.23, 4.2, 2.37], [2.55, 8.16, 9.14], [5.94, 8.15, 8.6], [1.82, 8.18, 5.61], [1.45, 1.69, 5.18], [0.36, 6.12, 7.7], [4.72, 5.85, 0.1], [7.02, 6.12, 6.16], [8.18, 0.42, 1.86], [6.82, 2.92, 7.66], [3.85, 2.53, 9.83], [3.8, 5.47, 7.5], [8.96, 8.54, 6.52], [4.27, 9.47, 3.75], [3.73, 10.76, 6.92], [0.36, 10.32, 8.0], [8.25, 0.22, 9.34], [4.77, 6.17, 3.84], [8.34, 5.47, 9.07], [4.73, 2.04, 2.04], [4.73, 3.31, 5.21], [10.13, 8.44, 10.44], [0.38, 2.81, 8.12]], "O": [[2.84, 9.86, 5.19], [3.27, 4.86, 5.36], [7.38, 0.95, 7.57], [3.42, 1.78, 5.52], [6.69, 2.23, 1.84], [6.42, 2.23, 5.63], [6.64, 5.14, 10.41], [0.51, 3.5, 1.27], [6.72, 9.82, 1.6], [4.3, 6.9, 8.97], [9.45, 9.99, 2.73], [5.87, 2.5, 9.44], [7.06, 8.29, 6.89], [2.8, 2.56, 1.16], [8.51, 4.15, 1.03], [8.73, 10.36, 5.79], [1.65, 2.36, 9.67], [5.01, 6.56, 6.18], [9.0, 10.01, 0.15], [0.6, 6.1, 5.52], [8.78, 7.21, 2.4], [8.7, 7.09, 5.06], [5.03, 3.85, 7.16], [10.05, 1.2, 8.64], [5.84, 6.05, 2.02], [4.64, 0.88, 0.31], [8.04, 1.49, 0.03], [6.09, 4.89, 4.67], [6.69, 6.24, 8.19], [9.27, 6.69, 7.57], [4.42, 0.46, 3.1], [5.91, 7.74, 10.8], [1.83, 4.52, 7.44], [5.38, 10.36, 5.5], [0.88, 5.93, 2.59], [4.07, 3.51, 3.28], [2.21, 9.55, 7.57], [3.88, 1.33, 8.28], [4.6, 9.2, 7.71], [0.67, 0.37, 4.05], [0.4, 8.24, 4.0], [3.76, 4.54, 9.47], [9.33, 2.0, 2.73], [8.08, 3.43, 9.25], [3.15, 7.5, 4.06], [5.89, 7.92, 3.79], [7.28, 0.47, 3.73], [9.56, 4.83, 3.77], [10.34, 4.55, 8.68], [0.42, 8.39, 1.3], [0.91, 9.64, 9.72], [6.47, 9.95, 9.65], [7.85, 4.45, 6.89], [3.67, 9.48, 10.14], [0.15, 8.7, 6.64], [3.45, 5.75, 2.11], [1.32, 1.05, 7.07], [5.0, 3.67, 0.64], [0.7, 7.19, 9.31], [0.31, 3.15, 6.1], [9.31, 9.42, 8.48], [2.34, 7.03, 7.26], [8.87, 6.93, 10.32], [4.47, 8.69, 1.8], [2.32, 9.49, 2.63], [2.83, 7.09, 0.15], [0.6, 0.61, 1.19], [1.44, 3.48, 4.01]], "Ta": [[9.72, 3.69, 2.3], [10.04, 6.73, 3.67], [7.05, 0.39, 5.51], [6.92, 3.27, 0.1], [0.46, 10.12, 2.52], [5.13, 9.85, 0.32]]}}, "density": {"method": "The volume that VASP's r²SCAN+rVV10 gave after the learned potential's quench.", "known_error": "It was 4% from the measured density (root mean square) in 45 oxide glasses and dense films.", "g_per_cm3": 8.73}, "thermal_conductivity": {"method": "Calculated by the harmonic theory of Allen and Feldman, in r²SCAN+rVV10 without spin, by our plane-wave PAW DFT code. That relaxed the cell's atoms again at its volume, to 0.003 eV/Å, and found its force constants by perturbation theory, at 500 eV and Γ. They were interpolated to 4×4×4 wavevectors, with the long-ranged forces of the Born charges. A mode's diffusivity sums its couplings to the others by the heat flux, and we gave that sum's delta function a Gaussian's standard deviation of 1.1 meV, which is four spacings of the lower half of the modes. The modes have Bose–Einstein statistics, and the structure is frozen at every temperature. Anharmonicity, the long free paths of sound waves, any electrons' heat and a film's interfaces are left out.", "known_error": "It usually reads low, and it failed its check on films. For about 55 bulk oxide glasses at room temperature, it gave a median 0.8 of the measured value, and 0.65 to 1.1 for eight in ten. About a quarter of those were measured as diffusivities, which we multiplied by our own heat capacities. For 19 oxide and nitride films the median was 0.8 too, but that range was 0.5 to 1.6, and it predicted the changes between one laboratory's films no better than assuming none. In–Zn and In–Ga–Zn oxides read 0.45 to 0.75, and no oxide of Hf or Zr could be checked. Other temperatures are nearly unchecked, and the cold values can be much lower still, as Si₃N₄'s was at 100 K.", "at_300_k_w_per_m_k": 0.769, "along_x_y_and_z_at_300_k_w_per_m_k": [0.735, 0.777, 0.796], "by_temperature_w_per_m_k": {"100 K": 0.379, "150 K": 0.519, "200 K": 0.628, "250 K": 0.709, "300 K": 0.769, "400 K": 0.845, "500 K": 0.889, "600 K": 0.915}}, "dielectric_response": {"method": "Perturbation theory in r²SCAN+rVV10 by our DFT code, on a shifted 2×2×2 mesh, with the ions' part from the harmonic modes at Γ. One soft mode can dominate that part in a cell.", "known_error": "These weren't themselves checked against measurements. In 356 oxide cells both constants were a median 2% above those of a method in VASP, whose static constant erred by about 25% against measured oxides. That one was 1.6 to 1.8 times too high for five of nine films with much La or Zr, and only 0.4 to 0.6 of the four highest measured constants, those of Nb₂O₅, SrTa₂O₆, LaLuO₃ and a bismuth borate.", "electronic_dielectric_constant": 4.26, "static_dielectric_constant": 19.4, "mean_born_charges_e": {"Al": 2.92, "Hf": 5.02, "O": -2.44, "Ta": 5.77}}, "run_times": ["r²SCAN+rVV10 relaxation, perturbation theory with a field and Allen–Feldman sums in our DFT code (101 atoms): 801 s on 16 vCPUs (AMD EPYC)."]}